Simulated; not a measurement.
{"series": "A free film of a compound in the phase wurtzite (P6₃mc) with (11-20) faces, 10 layers of cations thick, at its crystal's own lattice, with 1 × (HCl taken up) on each face of the cell", "what_changes": "the compound", "about": "These values are gathered from the members' own records, and the series may have further members that aren't given here. A pair of members is compared in the methods that have both. The methods disagree on it if two put it in opposite orders, each by more than any stated margin, and it's otherwise too close to tell if one is within that margin. Signs are counted likewise. A percentage is null where the mean size is within the margin. Agreement between methods doesn't show that they're right.", "quantities": [{"quantity": "the mean surface energy of its two faces, against free HCl at 0 K, in J/m²", "methods_and_checks": ["Single points, in VASP unless another code is named, on r²SCAN+rVV10 structures that the learned potential PET-MAD searched, at 0 K with static nuclei. One-shot HSE06 is HSE06's energy and levels on r²SCAN+rVV10's orbitals, without self-consistency. It hasn't been checked against measurements. A search with twice the effort, from another seed, found a lower form, by over 0.02 J/m², in 3 of 34 films with an ending or moved ions that keep their phase. The largest gain was 0.09 J/m², or 8% of their mean surface energy. The records give the forms so found, but a film with no such start may have missed as much."], "members": [{"member": "AlN", "r²SCAN+rVV10": 0.948, "r²SCAN": 0.837, "PBEsol": 0.825, "LDA": 0.788, "one-shot HSE06": 0.828}, {"member": "GaN", "r²SCAN+rVV10": 0.624, "r²SCAN": 0.486, "PBEsol": 0.464, "LDA": 0.462, "one-shot HSE06": 0.458}, {"member": "ZnO", "note": "It was cut through a plane of cations, which left at least one face grooved or stepped, with its outer plane only partly filled. Its layers here are equal groups of cations in order of their heights as cut, and one may span two planes. It lies on another cut of the crystal than the one that breaks the fewest bonds, on which it ended higher or left its phase. Like films may lie on either cut, and a difference between them can be mainly due to that. The bare film that its change counts from lies on another cut of the crystal, so that change includes rearranging the film from one cut to the other.", "r²SCAN+rVV10": 0.187, "r²SCAN": 0.093, "PBEsol": 0.037, "LDA": 0.046, "one-shot HSE06": 0.033}], "agreement": {"margin": 0.02, "all methods": {"on_each_member's_sign": {"agree": 3, "disagree": 0}, "on_each_pair's_order": {"agree": 3, "disagree": 0}}, "r²SCAN against r²SCAN+rVV10": {"on_each_member's_sign": {"agree": 3, "disagree": 0}, "on_each_pair's_order": {"agree": 3, "disagree": 0}, "mean_difference": -0.114, "mean_absolute_difference_as_percent_of_the_mean_size": 19.5, "mean_absolute_difference_in_changes_between_members_as_percent_of_their_mean_size": 5.8}, "PBEsol against r²SCAN+rVV10": {"on_each_member's_sign": {"agree": 3, "disagree": 0}, "on_each_pair's_order": {"agree": 3, "disagree": 0}, "mean_difference": -0.144, "mean_absolute_difference_as_percent_of_the_mean_size": 24.6, "mean_absolute_difference_in_changes_between_members_as_percent_of_their_mean_size": 4.9}, "LDA against r²SCAN+rVV10": {"on_each_member's_sign": {"agree": 3, "disagree": 0}, "on_each_pair's_order": {"agree": 3, "disagree": 0}, "mean_difference": -0.154, "mean_absolute_difference_as_percent_of_the_mean_size": 26.3, "mean_absolute_difference_in_changes_between_members_as_percent_of_their_mean_size": 2.8}, "one-shot HSE06 against r²SCAN+rVV10": {"on_each_member's_sign": {"agree": 3, "disagree": 0}, "on_each_pair's_order": {"agree": 3, "disagree": 0}, "mean_difference": -0.147, "mean_absolute_difference_as_percent_of_the_mean_size": 25.0, "mean_absolute_difference_in_changes_between_members_as_percent_of_their_mean_size": 6.0}}}, {"quantity": "the film's energy over the compound's usual crystal, against free HCl at 0 K, in meV per cation", "methods_and_checks": ["Single points, in VASP unless another code is named, on r²SCAN+rVV10 structures that the learned potential PET-MAD searched, at 0 K with static nuclei. One-shot HSE06 is HSE06's energy and levels on r²SCAN+rVV10's orbitals, without self-consistency. It hasn't been checked against measurements. A search with twice the effort, from another seed, found a lower form, by over 0.02 J/m², in 3 of 34 films with an ending or moved ions that keep their phase. The largest gain was 0.09 J/m², or 8% of their mean surface energy. The records give the forms so found, but a film with no such start may have missed as much."], "members": [{"member": "AlN", "r²SCAN+rVV10": 157.9, "r²SCAN": 139.5, "PBEsol": 137.4, "LDA": 131.3, "one-shot HSE06": 137.9}, {"member": "GaN", "r²SCAN+rVV10": 111.5, "r²SCAN": 86.8, "PBEsol": 82.8, "LDA": 82.5, "one-shot HSE06": 81.7}, {"member": "ZnO", "note": "It was cut through a plane of cations, which left at least one face grooved or stepped, with its outer plane only partly filled. Its layers here are equal groups of cations in order of their heights as cut, and one may span two planes. It lies on another cut of the crystal than the one that breaks the fewest bonds, on which it ended higher or left its phase. Like films may lie on either cut, and a difference between them can be mainly due to that. The bare film that its change counts from lies on another cut of the crystal, so that change includes rearranging the film from one cut to the other.", "r²SCAN+rVV10": 33.9, "r²SCAN": 17.0, "PBEsol": 6.7, "LDA": 8.3, "one-shot HSE06": 5.9}], "agreement": {"margin": 3.0, "all methods": {"on_each_member's_sign": {"agree": 3, "disagree": 0}, "on_each_pair's_order": {"agree": 3, "disagree": 0}}, "r²SCAN against r²SCAN+rVV10": {"on_each_member's_sign": {"agree": 3, "disagree": 0}, "on_each_pair's_order": {"agree": 3, "disagree": 0}, "mean_difference": -20.0, "mean_absolute_difference_as_percent_of_the_mean_size": 19.8, "mean_absolute_difference_in_changes_between_members_as_percent_of_their_mean_size": 6.3}, "PBEsol against r²SCAN+rVV10": {"on_each_member's_sign": {"agree": 3, "disagree": 0}, "on_each_pair's_order": {"agree": 3, "disagree": 0}, "mean_difference": -25.5, "mean_absolute_difference_as_percent_of_the_mean_size": 25.2, "mean_absolute_difference_in_changes_between_members_as_percent_of_their_mean_size": 6.6}, "LDA against r²SCAN+rVV10": {"on_each_member's_sign": {"agree": 3, "disagree": 0}, "on_each_pair's_order": {"agree": 3, "disagree": 0}, "mean_difference": -27.1, "mean_absolute_difference_as_percent_of_the_mean_size": 26.8, "mean_absolute_difference_in_changes_between_members_as_percent_of_their_mean_size": 2.7}, "one-shot HSE06 against r²SCAN+rVV10": {"on_each_member's_sign": {"agree": 3, "disagree": 0}, "on_each_pair's_order": {"agree": 3, "disagree": 0}, "mean_difference": -25.9, "mean_absolute_difference_as_percent_of_the_mean_size": 25.7, "mean_absolute_difference_in_changes_between_members_as_percent_of_their_mean_size": 7.9}}}, {"quantity": "the film's gap, in eV", "methods_and_checks": ["Single points, in VASP unless another code is named, on r²SCAN+rVV10 structures that the learned potential PET-MAD searched, at 0 K with static nuclei. One-shot HSE06 is HSE06's energy and levels on r²SCAN+rVV10's orbitals, without self-consistency. The crystals' ionisation energies in HSE06, one-shot or self-consistent, against 9 from photoemission on oxides and GaN: 7% off on average (our mark is 10%), and 3 are too large in size; the changes between them are 71% off (mark 50%), and 24 of 27 go the right way. This missed our marks. A search with twice the effort, from another seed, found a lower form, by over 0.02 J/m², in 3 of 34 films with an ending or moved ions that keep their phase. The largest gain was 0.09 J/m², or 8% of their mean surface energy. The records give the forms so found, but a film with no such start may have missed as much. With hydrogen on the faces, the levels depend on which of several nearly tied arrangements is lowest. In 33 of our first 94 watered films with several forms, those within 0.1 eV of each other differed by over 0.5 eV in the vacuum's step, and by up to 1.9 eV, or 30% of an ionisation energy. One-shot gaps are wider than self-consistent ones by 10% in TiO2, 32% in CeO2, and within 5% of them in our other compounds that had both."], "members": [{"member": "AlN", "r²SCAN+rVV10": 3.45, "one-shot HSE06": 4.28}, {"member": "GaN", "r²SCAN+rVV10": 2.15, "one-shot HSE06": 3.08}, {"member": "ZnO", "note": "It was cut through a plane of cations, which left at least one face grooved or stepped, with its outer plane only partly filled. Its layers here are equal groups of cations in order of their heights as cut, and one may span two planes. It lies on another cut of the crystal than the one that breaks the fewest bonds, on which it ended higher or left its phase. Like films may lie on either cut, and a difference between them can be mainly due to that. The bare film that its change counts from lies on another cut of the crystal, so that change includes rearranging the film from one cut to the other.", "r²SCAN+rVV10": 1.54, "one-shot HSE06": 2.89}], "agreement": {"margin": 0.05, "one-shot HSE06 against r²SCAN+rVV10": {"on_each_member's_sign": {"agree": 3, "disagree": 0}, "on_each_pair's_order": {"agree": 3, "disagree": 0}, "mean_difference": 1.04, "mean_absolute_difference_as_percent_of_the_mean_size": 43.6, "mean_absolute_difference_in_changes_between_members_as_percent_of_their_mean_size": 27.2}}}, {"quantity": "the crystal's ionisation energy through the film's faces, as their mean, in eV", "methods_and_checks": ["Single points, in VASP unless another code is named, on r²SCAN+rVV10 structures that the learned potential PET-MAD searched, at 0 K with static nuclei. One-shot HSE06 is HSE06's energy and levels on r²SCAN+rVV10's orbitals, without self-consistency. The crystals' ionisation energies in HSE06, one-shot or self-consistent, against 9 from photoemission on oxides and GaN: 7% off on average (our mark is 10%), and 3 are too large in size; the changes between them are 71% off (mark 50%), and 24 of 27 go the right way. This missed our marks. A search with twice the effort, from another seed, found a lower form, by over 0.02 J/m², in 3 of 34 films with an ending or moved ions that keep their phase. The largest gain was 0.09 J/m², or 8% of their mean surface energy. The records give the forms so found, but a film with no such start may have missed as much. With hydrogen on the faces, the levels depend on which of several nearly tied arrangements is lowest. In 33 of our first 94 watered films with several forms, those within 0.1 eV of each other differed by over 0.5 eV in the vacuum's step, and by up to 1.9 eV, or 30% of an ionisation energy. One-shot gaps are wider than self-consistent ones by 10% in TiO2, 32% in CeO2, and within 5% of them in our other compounds that had both."], "members": [{"member": "AlN", "r²SCAN+rVV10": 7.7, "one-shot HSE06": 8.27}, {"member": "GaN", "r²SCAN+rVV10": 7.19, "one-shot HSE06": 7.74}, {"member": "ZnO", "note": "It was cut through a plane of cations, which left at least one face grooved or stepped, with its outer plane only partly filled. Its layers here are equal groups of cations in order of their heights as cut, and one may span two planes. It lies on another cut of the crystal than the one that breaks the fewest bonds, on which it ended higher or left its phase. Like films may lie on either cut, and a difference between them can be mainly due to that. The bare film that its change counts from lies on another cut of the crystal, so that change includes rearranging the film from one cut to the other.", "r²SCAN+rVV10": 6.37, "one-shot HSE06": 7.43}], "agreement": {"margin": 0.05, "one-shot HSE06 against r²SCAN+rVV10": {"on_each_member's_sign": {"agree": 3, "disagree": 0}, "on_each_pair's_order": {"agree": 3, "disagree": 0}, "mean_difference": 0.727, "mean_absolute_difference_as_percent_of_the_mean_size": 10.3, "mean_absolute_difference_in_changes_between_members_as_percent_of_their_mean_size": 38.3}}}, {"quantity": "the energy of the change from the bare film, against free HCl at 0 K, in eV for each (HCl taken up)", "methods_and_checks": ["Single points, in VASP unless another code is named, on r²SCAN+rVV10 structures that the learned potential PET-MAD searched, at 0 K with static nuclei. One-shot HSE06 is HSE06's energy and levels on r²SCAN+rVV10's orbitals, without self-consistency. It hasn't been checked against measurements. A search with twice the effort, from another seed, found a lower form, by over 0.02 J/m², in 3 of 34 films with an ending or moved ions that keep their phase. The largest gain was 0.09 J/m², or 8% of their mean surface energy. The records give the forms so found, but a film with no such start may have missed as much."], "members": [{"member": "AlN", "r²SCAN+rVV10": -2.992, "r²SCAN": -2.842, "PBEsol": -2.699, "LDA": -2.987, "one-shot HSE06": -2.708}, {"member": "GaN", "r²SCAN+rVV10": -2.8, "r²SCAN": -2.639, "PBEsol": -2.502, "LDA": -2.821, "one-shot HSE06": -2.53}, {"member": "ZnO", "note": "It was cut through a plane of cations, which left at least one face grooved or stepped, with its outer plane only partly filled. Its layers here are equal groups of cations in order of their heights as cut, and one may span two planes. It lies on another cut of the crystal than the one that breaks the fewest bonds, on which it ended higher or left its phase. Like films may lie on either cut, and a difference between them can be mainly due to that. The bare film that its change counts from lies on another cut of the crystal, so that change includes rearranging the film from one cut to the other.", "r²SCAN+rVV10": -2.112, "r²SCAN": -1.946, "PBEsol": -1.834, "LDA": -2.13, "one-shot HSE06": -1.829}], "agreement": {"margin": 0.03, "all methods": {"on_each_member's_sign": {"agree": 3, "disagree": 0}, "on_each_pair's_order": {"agree": 3, "disagree": 0}}, "r²SCAN against r²SCAN+rVV10": {"on_each_member's_sign": {"agree": 3, "disagree": 0}, "on_each_pair's_order": {"agree": 3, "disagree": 0}, "mean_difference": 0.159, "mean_absolute_difference_as_percent_of_the_mean_size": 6.0, "mean_absolute_difference_in_changes_between_members_as_percent_of_their_mean_size": 1.8}, "PBEsol against r²SCAN+rVV10": {"on_each_member's_sign": {"agree": 3, "disagree": 0}, "on_each_pair's_order": {"agree": 3, "disagree": 0}, "mean_difference": 0.29, "mean_absolute_difference_as_percent_of_the_mean_size": 11.0, "mean_absolute_difference_in_changes_between_members_as_percent_of_their_mean_size": 2.3}, "LDA against r²SCAN+rVV10": {"on_each_member's_sign": {"agree": 3, "disagree": 0}, "on_each_pair's_order": {"agree": 3, "disagree": 0}, "mean_difference": -0.0113, "mean_absolute_difference_as_percent_of_the_mean_size": 0.6, "mean_absolute_difference_in_changes_between_members_as_percent_of_their_mean_size": 3.0}, "one-shot HSE06 against r²SCAN+rVV10": {"on_each_member's_sign": {"agree": 3, "disagree": 0}, "on_each_pair's_order": {"agree": 3, "disagree": 0}, "mean_difference": 0.279, "mean_absolute_difference_as_percent_of_the_mean_size": 10.6, "mean_absolute_difference_in_changes_between_members_as_percent_of_their_mean_size": 1.6}}}, {"quantity": "the mean surface stress, in N/m", "methods_and_checks": ["Single points, in VASP unless another code is named, on r²SCAN+rVV10 structures that the learned potential PET-MAD searched, at 0 K with static nuclei. One-shot HSE06 is HSE06's energy and levels on r²SCAN+rVV10's orbitals, without self-consistency. It hasn't been checked against measurements. A search with twice the effort, from another seed, found a lower form, by over 0.02 J/m², in 3 of 34 films with an ending or moved ions that keep their phase. The largest gain was 0.09 J/m², or 8% of their mean surface energy. The records give the forms so found, but a film with no such start may have missed as much."], "members": [{"member": "AlN", "r²SCAN+rVV10": -1.62}, {"member": "GaN", "r²SCAN+rVV10": -1.24}, {"member": "ZnO", "note": "It was cut through a plane of cations, which left at least one face grooved or stepped, with its outer plane only partly filled. Its layers here are equal groups of cations in order of their heights as cut, and one may span two planes. It lies on another cut of the crystal than the one that breaks the fewest bonds, on which it ended higher or left its phase. Like films may lie on either cut, and a difference between them can be mainly due to that. The bare film that its change counts from lies on another cut of the crystal, so that change includes rearranging the film from one cut to the other.", "r²SCAN+rVV10": -0.12}]}, {"quantity": "the polar shift in the film's middle, as a percentage of the crystal's", "methods_and_checks": ["Single points, in VASP unless another code is named, on r²SCAN+rVV10 structures that the learned potential PET-MAD searched, at 0 K with static nuclei. One-shot HSE06 is HSE06's energy and levels on r²SCAN+rVV10's orbitals, without self-consistency. It hasn't been checked against measurements. A search with twice the effort, from another seed, found a lower form, by over 0.02 J/m², in 3 of 34 films with an ending or moved ions that keep their phase. The largest gain was 0.09 J/m², or 8% of their mean surface energy. The records give the forms so found, but a film with no such start may have missed as much. With hydrogen on the faces, the levels depend on which of several nearly tied arrangements is lowest. In 33 of our first 94 watered films with several forms, those within 0.1 eV of each other differed by over 0.5 eV in the vacuum's step, and by up to 1.9 eV, or 30% of an ionisation energy."], "members": [{"member": "AlN", "r²SCAN+rVV10": 100.0}, {"member": "GaN", "r²SCAN+rVV10": 100.0}, {"member": "ZnO", "note": "It was cut through a plane of cations, which left at least one face grooved or stepped, with its outer plane only partly filled. Its layers here are equal groups of cations in order of their heights as cut, and one may span two planes. It lies on another cut of the crystal than the one that breaks the fewest bonds, on which it ended higher or left its phase. Like films may lie on either cut, and a difference between them can be mainly due to that. The bare film that its change counts from lies on another cut of the crystal, so that change includes rearranging the film from one cut to the other.", "r²SCAN+rVV10": 100.0}]}]}